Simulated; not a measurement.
{"formula": "Mg2RhPt", "space_group": "Fm-3m", "property": "Bader charges", "method": {"name": "r²SCAN, with Bader's analysis of the density", "program": "our DFT code", "known_error": "In our tests on over 100 crystals, our DFT code's and VASP's mean charges of an element differed by 0.01 e in the median, and by about 0.3 e at most, in perchlorates, where our DFT code's match a calculation with all the electrons."}, "notes": ["A Bader charge is not an oxidation state: in a salt it's usually smaller, and in an alloy it also counts how the atoms share the space.", "Our own script averages the atoms' charges, and gives any maximum of the density on a bond between two like atoms of a non-metal or metalloid to those atoms.", "Electrons between the atoms, as in an electride, count as an atom's unless the density has a maximum there.", "The values leave out spin–orbit coupling."], "values": {"mean_charges_e": {"Mg": 1.61, "Rh": -1.27, "Pt": -1.95}, "mean_basin_volumes_Å3": {"Mg": 5.0, "Rh": 22.8, "Pt": 27.0}}, "structure": {"cell": {"a": 6.21}, "sites": [["Mg", "8c", 0.25, 0.25, 0.25], ["Rh", "4a", 0, 0, 0], ["Pt", "4b", 0.5, 0.5, 0.5]], "relaxed_in": "r²SCAN", "starting_structure": "a calculated one from the Open Quantum Materials Database"}, "ground_state": {"method": "r²SCAN", "program": "our DFT code", "energy_above_hull_meV_per_atom": 0, "magnetic_order": "none"}, "run_times": {"this_property": ["Our DFT code, r²SCAN single point with Bader charges (4 atoms, 15×15×15 k-mesh): 8 s on 4 vCPUs (AMD EPYC)."]}}